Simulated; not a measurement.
{"formula": "Zn3BeTe4", "space_group": "P-43m", "property": "point defect", "of": {"defect": "Li on Be's site"}, "method": {"name": "r²SCAN+rVV10 supercell at one k-point, searched from several starting structures in PBEsol, corrected for its size, and set against HSE06's band edges", "program": "VASP 6.6.1, with our DFT code for the band edges and the permittivity, and pydefect 0.10.1 for the correction", "known_error": "Twenty-four acceptors' levels were 0.26 eV from measured ones on average, and mostly too deep; formation energies were 0.5 eV off for Schottky and Frenkel pairs, nearly all in halides, and a like calculation of neutral oxygen vacancies was 0.8 eV off."}, "notes": ["Charges from +1 to −1 were calculated, in a supercell of 48 atoms whose images lie 10.3 Å apart. There, at one mean-value k-point, away from Γ, VASP relaxed eight defect structures with PBEsol, and then, with r²SCAN+rVV10, the best at each charge that the defect held. A relaxation stops, often at its first step in the second functional, once it is predicted to gain under 4 meV more in the first or 8 meV in the second, and that gain is counted. One that runs out of steps may have up to 50 meV left. The size correction (after Kumagai and Oba) uses a static permittivity of 9.8.", "The remaining notes are on the crystal's structure and ground state.", "The gap in r²SCAN+rVV10 is typically 20 to 30% too narrow, by our tests.", "With spin–orbit coupling a gap in r²SCAN+rVV10 is usually too narrow, so it needn't be nearer the real one than the gap without."], "caution": "Some of these results are doubtful; see the notes after them.", "values": {"host_band_gap_eV": 2.78, "stable_charges": [0, -1], "transition_levels": [{"charges": "0/-1", "above_valence_band_eV": 0.1, "below_conduction_band_eV": 2.68, "kind": "shallow acceptor"}], "formation_energy_with_fermi_level_at_valence_band_top_eV": {"0": 0.83, "-1": 0.92}, "formation_energy_with_fermi_level_in_mid_gap_eV": -0.47, "growth_for_these_energies": {"favours_the_defect": "most", "chemical_potentials_from_elements_at_0_K_eV": {"Li": -1.77, "Be": -0.92}, "in_equilibrium_with": ["the phases into which the crystal would decompose, in its place", "elemental Te", "solid BeTe from the Materials Project", "solid Li₂Te from the Materials Project"]}}, "structure": {"cell": {"a": 5.972}, "sites": [["Zn", "3c", 0, 0.5, 0.5], ["Be", "1a", 0, 0, 0], ["Te", "4e", 0.2393, 0.2393, 0.2393]], "relaxed_in": "r²SCAN+rVV10", "starting_structure": "a calculated one, made by putting other elements into a structure from the Materials Project or the Crystallography Open Database and relaxing it with the learned potential PET-OMat"}, "ground_state": {"method": "r²SCAN+rVV10", "program": "our DFT code", "energy_above_hull_meV_per_atom": 12, "magnetic_order": "none"}, "notes_on_the_results": {"notes": ["Aligned by the mean electrostatic potential, HSE06's valence-band top lies 0.26 eV below r²SCAN+rVV10's, and its conduction-band bottom 0.24 eV above r²SCAN+rVV10's, whose gap is 2.28 eV with the supercell's settings. These values leave out spin–orbit coupling, which narrows the ground state's gap by 0.28 eV. Unless it is said below, a deep level stays put while those edges move, so its depth changes by that edge's shift.", "The level (0/−1) is shallow: no deeper state of its hole was found by a search that began in PBEsol, and a hydrogen-like model with a calculated band mass of 0.67 free-electron masses binds it by roughly 0.095 eV.", "At a charge of −1, it has 4 Te at 2.66 Å, where Be had 4 Te at 2.48 Å.", "These energies put the crystal 12 meV per atom above its competing phases of other formulas, which is within the functional's error, so it is taken as level with them, which narrows the chemical potentials' range or fixes them.", "With the Fermi level less than 1.85 eV below the conduction-band bottom its energy is below zero, so it would form until it had pushed the Fermi level back.", "Only the nearest neighbours are listed, so longer bonds may be left out. HSE06 often makes so wide a gap too narrow, by a few tenths of an eV or, in the widest, by over 2 eV, so levels may lie further from one edge or both than is given, and one just inside the true gap may be missed. The edges' error also passes into the formation energies of charged states, and of those with a shallow or localised carrier."]}, "run_times": {"this_property": ["Our DFT code, r²SCAN single point, 2 runs (8 atoms): 6 s (54 k-points) and 8 s (256 k-points) on 4 vCPUs (AMD EPYC).", "Our DFT code, r²SCAN single point with band energies, 2 runs (8 atoms, 54 k-points): 5 s (bands at 4 k-points) and 8 s (bands at 19 k-points) on 4 vCPUs (AMD EPYC).", "Our DFT code, HSE06 single point (8 atoms, 54 k-points): 18 s on 16 vCPUs (AMD EPYC).", "Our DFT code, r²SCAN single point with band energies (8 atoms, 5×5×5 k-mesh, bands at 4 k-points): 9 s on 4 vCPUs (AMD EPYC).", "Our DFT code, r²SCAN DFPT Γ-point phonons, permittivity and Born charges with their ground state (8 atoms, 5×5×5 k-mesh, further k-points of its own for the field's response): 93 s on 4 vCPUs (Intel Xeon Platinum 8124M).", "pydefect, finite-size charge corrections, 7 runs: 2 s each on 4 vCPUs (Intel Xeon), summing to 14 s.", "Its runs, timed or not, include those on the perfect crystal, and any on an element, but not those behind its hull of competing phases."]}}